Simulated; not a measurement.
{"formula": "TiCoRh4Zn2", "space_group": "P4/mmm", "property": "plasma frequency and Fermi velocity", "method": {"name": "r²SCAN", "program": "The DFT code and BoltzTraP2 26.3.1", "known_error": "In our tests on 28 metals, its plasma frequencies missed the measured ones by 13% in the median and were mostly too high, most of all in the magnets Fe and FeSn, at 1.7 and 2.6 times the measured."}, "notes": ["BoltzTraP2 interpolated the bands from 1598 irreducible k-points. The sums over the Fermi surface are at 300 K, without spin–orbit coupling. The plasma frequency is Drude's, unscreened. All electrons are taken to have one mean free path λ, which isn't calculated. Correlations that make electrons heavier are left out.", "These are the figures of the magnetic order that is given, and can change much with that order.", "The remaining notes are on the crystal's structure and ground state.", "r²SCAN puts the magnetic metals Cr, Fe and Co too low in energy beside many of their compounds, so one that has been made can seem unstable, most of all where that element is among its competing phases.", "r²SCAN can give a metal moments that are too large, or that the real one lacks, and can choose the wrong order."], "values": {"plasma_frequency_eV": 2.02, "rms_fermi_velocity_1e5_m_per_s": 1.76, "resistivity_times_mean_free_path_1e-16_ohm_m2": 26.2, "lowest_plasma_frequency_eV": 1.61, "highest_plasma_frequency_eV": 2.2, "resistivity_times_mean_free_path_along_best_axis_1e-16_ohm_m2": 22.3, "resistivity_times_mean_free_path_along_worst_axis_1e-16_ohm_m2": 40.7}, "structure": {"cell": {"a": 4.239, "c": 6.005}, "sites": [["Ti", "1a", 0, 0, 0], ["Co", "1d", 0.5, 0.5, 0.5], ["Rh", "4i", 0, 0.5, 0.2544], ["Zn", "1b", 0, 0, 0.5], ["Zn", "1c", 0.5, 0.5, 0]], "relaxed_in": "r²SCAN", "starting_structure": "a calculated one from the Open Quantum Materials Database"}, "ground_state": {"method": "r²SCAN", "program": "dft", "energy_above_hull_meV_per_atom": 38, "magnetic_order": "antiferromagnetic"}, "notes_on_the_results": {"notes": ["The plasma frequency is 2.20 eV in the ab plane and 1.61 along c, with a root mean square of 2.02. On their own k-mesh, these sums have 0.68 states per eV and atom at the Fermi level.", "The resistivity times λ is 22.3 × 10⁻¹⁶ Ω m² in the ab plane and 40.7 along c, with a harmonic mean of 26.2."]}, "run_times": {"this_property": ["r²SCAN single point with band energies, 14 runs (16 atoms, 432 k-points, spin-polarised): from 40 s (bands at 105 k-points) to 84 s (bands at 320 k-points) on 16 vCPUs (AMD EPYC), summing to 14 min.", "BoltzTraP2, band interpolation and Boltzmann transport, 5 runs (16 atoms): from 4 s (24 bands, 45 irreducible k-points) to 26 s (28 bands, 1,598 irreducible k-points) on 4 vCPUs (Intel Xeon), summing to 47 s.", "Together these used 3.9 vCPU-hours."]}}